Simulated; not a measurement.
{"material": "A free film of polar orthorhombic (Pca2₁) HfO2 with (001) faces, 2 layers of cations thick, at its crystal's own lattice, with 1 × (OH⁻ added on the polarisation's positive face and H⁺ added on its negative one) in the cell", "series": ["A free film of polar orthorhombic (Pca2₁) HfO2 with (001) faces, at its crystal's own lattice, with 1 × (OH⁻ added on the polarisation's positive face and H⁺ added on its negative one) in the cell. What changes is the thickness.", "A free film of polar orthorhombic (Pca2₁) HfO2 with (001) faces, 2 layers of cations thick, at its crystal's own lattice. What changes is what cancels the polarisation's bound charge.", "A free film of a compound in the phase polar orthorhombic (Pca2₁) with (001) faces, 2 layers of cations thick, at its crystal's own lattice, with 1 × (OH⁻ added on the polarisation's positive face and H⁺ added on its negative one) in the cell. What changes is the compound."], "method": "Plane-wave PAW DFT in VASP 6.6.1, with static nuclei and a 600 eV cutoff, on a neutral periodic film of Hf4O9H2 with 14 Å of vacuum and a dipole correction. It was cut from the crystal's r²SCAN+rVV10 structure (indexed on a cell of 5.225, 5.015 and 5.038 Å at 90.0°, 90.0° and 90.0°), with a face of 5.015 × 5.225 Å at 90.0°. Energies are on a 2×2 k-mesh that is shifted off Γ. Levels are on a 2×2 one with Γ, which can miss a band's edge, and so are HSE06's energies, as differences from r²SCAN+rVV10's. One-shot HSE06 is HSE06's energy and levels on r²SCAN+rVV10's orbitals, without self-consistency. There is no vibrational energy, substrate or electrode. The learned potential PET-MAD, with an electrostatic term of ours, relaxed 792 arrangements of a face on 1 cut of the crystal, with the inside held, and then 25 whole films. It also relaxed 3 starts made from the forms that like films take at another thickness or strain, in a smaller cell or in a like compound. With steps from PET-MAD, r²SCAN+rVV10 relaxed 2 structures, and this is the lowest that keeps the phase. The others ended -0.06 eV from it. No larger cell was searched, and no other phase unless this film or a like one fell into it. Every atom was free, with no symmetry. The other functionals' values are single points on that structure and on its crystal's. By our own marks, a film keeps its phase if at most a twentieth of its middle layers' bonds break, as few are new, and as vectors they lie within 0.35 Å of the crystal's on average. A bond that moves by over 1.2 Å counts as broken.", "known_errors": ["We have no measured energy for this sort of ending.", "The crystals' ionisation energies in HSE06, one-shot or self-consistent, against 9 from photoemission on oxides and GaN: 7% off on average (our mark is 10%), and 3 are too large in size; the changes between them are 71% off (mark 50%), and 24 of 27 go the right way. This missed our marks.", "A search with twice the effort, from another seed, found a lower form, by over 0.02 J/m², in 3 of 34 films with an ending or moved ions that keep their phase. The largest gain was 0.09 J/m², or 8% of their mean surface energy.", "The records give the forms so found, but a film with no such start may have missed as much.", "With hydrogen on the faces, the levels depend on which of several nearly tied arrangements is lowest. In 33 of our first 94 watered films with several forms, those within 0.1 eV of each other differed by over 0.5 eV in the vacuum's step, and by up to 1.9 eV, or 30% of an ionisation energy.", "In PBEsol, Quantum ESPRESSO's energies for each area differ from VASP's by 1.1% on average, in 82 of our bare films.", "On average over the 348 of our bare HfO2 films that had both, one-shot HSE06 differs from self-consistent HSE06 by 0.3% in the energy for each area, +0.05 eV (+0.6%) in the ionisation energy and +0.13 eV (+2.5%) in the gap.", "Another code, our DFT code, with its own PAW files, puts the polar, antipolar and tetragonal crystals' r²SCAN+rVV10 energies over the monoclinic's within 2.1 meV per cation of VASP's, and within 3.5%."], "doubts": ["Some of these results are doubtful; see the notes after them."], "thickness_at_the_crystal's_density_nm": 0.5, "r²SCAN+rVV10_phase": "Of the 14 bonds that its middle has as cut, it has broken 0, and it has made 0 new. As vectors they lie 0.27 Å from the crystal's. The coordination there is 5.5. So it keeps its phase. It is only metastable, as another film that was found lies 0.06 eV a cell (16 meV per cation) lower in r²SCAN+rVV10, at the same lattice. Of the 14 bonds that that one's middle has as cut, it has broken 0, and it has made 1 new. As vectors they lie 0.50 Å from the crystal's. The coordination there is 5.4. So it has left its phase, as it was cut.", "energies": {"about": "The film's energy over that of its crystal and the gases, for the area of its two faces, so it's their mean. The cell takes up 1 H2O, as free molecules at 0 K.", "surface_energy_J_per_m2": {"r²SCAN+rVV10": 1.431, "r²SCAN": 1.241, "PBEsol": 1.15, "LDA": 1.254, "one-shot HSE06": 1.148, "HSE06": 1.143, "spread_as_percent_of_the_main_value": 20}, "the_compound's_usual_phase": "monoclinic (P2₁/c)", "the_film's_energy_over_that_phase's_crystal_and_the_gases_meV_per_cation": {"r²SCAN+rVV10": 1215.0, "r²SCAN": 1076.2, "PBEsol": 1000.1, "LDA": 1074.1, "one-shot HSE06": 1010.3, "HSE06": 1007.0}, "its_own_crystal's_part_of_that_meV_per_cation": {"r²SCAN+rVV10": 44.8, "r²SCAN": 61.7, "PBEsol": 60.0, "LDA": 48.6, "one-shot HSE06": 71.9, "HSE06": 72.4}, "energy_of_the_change_from_the_bare_film_eV": {"for": "each pair of charges", "r²SCAN+rVV10": -0.903, "r²SCAN": -0.661, "PBEsol": -0.742, "LDA": -1.313, "one-shot HSE06": -0.35, "HSE06": -0.347, "methods_agree_on_the_sign": "yes"}}, "r²SCAN+rVV10_stress": {"about": "The film's stress beyond its crystal's, as the mean of its two faces. It's positive where a face would shrink, and x is along the cell's first axis.", "surface_stress_N_per_m": {"xx": 1.11, "yy": -0.65, "xy": 2.71}}, "r²SCAN+rVV10_polarisation": {"the_crystal's_bound_charge_by_formal_charges": "0.91 e on each face of the cell (56 μC/cm²), positive on the bottom", "opposite_charge_of_the_moved_ions_e": 1, "cations'_mean_shift_against_the_anions_along_x_y_and_the_normal_A": {"in_the_crystal": [0.0, 0.0, -0.287], "in_the_film's_middle": [0.04, -0.049, -0.331]}, "about_that_shift": "The film's is only rough, and can be about 0.1 Å off. It's taken from the anions that are bonded to its middle cations, so it weighs them unevenly and takes in the next layers too."}, "levels_eV": {"the_top's_vacuum_over_the_bottom's": {"r²SCAN+rVV10": -0.31, "r²SCAN": -0.31, "PBEsol": -0.34, "LDA": -0.36, "HSE06": -0.3}, "about_the_edges": "Against the vacuum beside each face. The film's own edges are its last filled and first empty levels, wherever in the film they lie. The crystal's edges are those of the bulk, placed by the mean potential at the middle layers' cations, so they leave out surface states and confinement.", "the_film's_own_edges": {"r²SCAN+rVV10": {"top": {"ionisation_energy": 6.38, "electron_affinity": 2.35}, "bottom": {"ionisation_energy": 6.7, "electron_affinity": 2.67}, "gap": 4.03}, "one-shot HSE06": {"top": {"ionisation_energy": 7.18, "electron_affinity": 2.0}, "bottom": {"ionisation_energy": 7.49, "electron_affinity": 2.32}, "gap": 5.18}, "HSE06": {"top": {"ionisation_energy": 7.14, "electron_affinity": 2.08}, "bottom": {"ionisation_energy": 7.44, "electron_affinity": 2.38}, "gap": 5.06}}, "the_crystal's_edges": {"r²SCAN+rVV10": {"top": {"ionisation_energy": 6.72, "electron_affinity": 1.71}, "bottom": {"ionisation_energy": 7.04, "electron_affinity": 2.03}, "gap": 5.01}, "one-shot HSE06": {"top": {"ionisation_energy": 7.48, "electron_affinity": 1.2}, "bottom": {"ionisation_energy": 7.79, "electron_affinity": 1.52}, "gap": 6.27}, "HSE06": {"top": {"ionisation_energy": 7.47, "electron_affinity": 1.29}, "bottom": {"ionisation_energy": 7.77, "electron_affinity": 1.59}, "gap": 6.18}}}, "r²SCAN+rVV10_structure": {"about": "Coordinations are Hoppe's effective ones, with their weighted bond lengths. An anion's charge is Bader's, with its hydrogens'. A face's anions are those down to 1.2 Å under its outer layer of cations.", "space_group_within_0.05_A": "P1", "its_cut_leaves_two_like_faces": false, "the_crystal": {"coordination": 6.8, "bond_A": 2.131, "bader_charge_e": 2.66, "anions": ["4 O on 3 cations at 2.10 Å, -1.32 e", "4 O on 4 cations at 2.17 Å, -1.34 e"]}, "layers_of_cations_from_the_top": {"coordination": [5.7, 5.4], "bond_A": [2.09, 2.073], "bader_charge_e": [2.62, 2.62]}, "spacings_between_them_A": [2.363], "their_changes_from_the_crystal's_percent": [-6.2], "each_face's_anions_and_any_foreign_ones_inside": {"top": ["1 O on 2 cations at 1.98 Å, -1.23 e", "2 O on 3 cations at 2.13 Å, -1.33 e", "1 O on 4 cations at 2.14 Å, -1.32 e", "1 OH on 2 cations at 2.18 Å, -0.67 e"], "bottom": ["2 O on 2 cations at 1.98 Å, -1.27 e", "1 O on 4 cations at 2.16 Å, -1.34 e", "1 OH on 2 cations at 2.25 Å, -0.70 e"]}, "cell_A": [[5.015, 0.0, 0.0], [0.0, 5.225, 0.0], [0.0, 0.0, 19.8]], "fractional_positions": {"H": "0.5654 0.3826 0.6461; 0.2951 0.4022 0.3539", "O": "0.4781 0.2791 0.6125; 0.5368 0.7702 0.6009; 0.9240 0.3828 0.5230; 0.0724 0.8748 0.5209; 0.4438 0.2429 0.4866; 0.5329 0.7449 0.4698; 0.8784 0.1026 0.4074; 0.0782 0.6360 0.3903; 0.4337 0.2723 0.3610", "Hf": "0.3007 0.5455 0.5444; 0.7063 0.0236 0.5431; 0.7628 0.4495 0.4260; 0.2333 0.9790 0.4227"}}, "notes_on_the_results": {"doubts": ["Its polar shift is only rough, and can be off by up to 40% of the crystal's. It's taken from its middle cations' bonded anions alone, as the film is too thin or too rearranged for their whole cages.", "No barrier towards the lower film was calculated, so this one may only rest on a shoulder on the way there.", "The bare film leaves this phase, so the energy of the change from it includes that, and is only rough. "]}, "run_times": ["a crystal's r²SCAN+rVV10 relaxation in VASP, with steps from PET-MAD, 6 runs (12 atoms): 264 to 519 s each on 8 vCPUs (AMD EPYC).", "a search of the faces with the learned potential PET-MAD, 5 runs (12 to 15 atoms): 105 to 338 s each on 16 vCPUs (AMD EPYC, Intel Xeon).", "a film's r²SCAN+rVV10 relaxation in VASP, with steps from PET-MAD, 7 runs (12 to 15 atoms): 164 to 1,021 s each on 8 vCPUs (AMD EPYC, Intel Xeon).", "relaxations with the learned potential PET-MAD, 3 runs (12 to 15 atoms): 20 to 30 s each on 8 vCPUs (AMD EPYC, Intel Xeon).", "a film's single points in VASP, in r²SCAN+rVV10, r²SCAN, PBEsol and the LDA, with Bader's charges by critic2, 2 runs (12 to 15 atoms): 180 to 193 s each on 8 vCPUs (AMD EPYC, Intel Xeon).", "a film's one-shot HSE06 single point in VASP, after one in r²SCAN+rVV10, 2 runs (12 to 15 atoms): 95 to 110 s each on 16 vCPUs (AMD EPYC, Intel Xeon).", "a film's HSE06 single point in VASP, after one in r²SCAN+rVV10, 2 runs (12 to 15 atoms): 303 to 389 s each on 16 vCPUs (Intel Xeon).", "a crystal's single points in VASP, in r²SCAN+rVV10, r²SCAN, PBEsol and the LDA, with Bader's charges by critic2, 2 runs (12 atoms): 144 to 257 s each on 8 vCPUs (AMD EPYC).", "a crystal's one-shot HSE06 single point in VASP, after one in r²SCAN+rVV10, 3 runs (12 atoms): 109 to 135 s each on 8 vCPUs (AMD EPYC).", "a crystal's HSE06 single point in VASP, after one in r²SCAN+rVV10 (12 atoms): 427 s on 16 vCPUs (AMD EPYC).", "a crystal's HSE06 single point in VASP, after one in r²SCAN+rVV10, 2 runs (12 atoms): 583 to 599 s each on 32 vCPUs (AMD EPYC).", "a crystal's r²SCAN+rVV10 relaxation in VASP, with steps from PET-MAD, 3 runs (12 to 24 atoms): 415 to 482 s each on 16 vCPUs (AMD EPYC).", "a crystal's single points in VASP, in r²SCAN+rVV10, r²SCAN, PBEsol and the LDA, with Bader's charges by critic2 (12 atoms): 176 s on 16 vCPUs (AMD EPYC).", "a molecule's r²SCAN+rVV10 relaxation in VASP, and its single points in the other functionals (3 atoms): 457 s on 16 vCPUs (AMD EPYC)."]}